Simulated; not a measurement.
{"formula": "PdAgAu4", "space_group": "P-1", "property": "Mössbauer parameters", "of": {"nucleus": "197Au"}, "method": {"name": "r²SCAN", "program": "dft", "known_error": "Those of linear gold(I) were 11 to 38% too small, and those of square-planar gold(III) up to 1.9 mm/s off, most of all where the measured one is near zero."}, "notes": ["Spin–orbit coupling is left out, which can move the gradients at and beside Au. In our tests it moved some heavy elements' by next to nothing, and Bi's in Bi₂Se₃ by over half.", "Where the asymmetry is near 1, the signs and Vzz's axis say little."], "caution": "Some of these results are doubtful; see the notes after them.", "values": {"sites": {"Au1": {"isomer_shift_mm_per_s": null, "quadrupole_splitting_mm_per_s": 0.34, "Vzz_1e21_V_per_m2": 2.76, "asymmetry": 0.99}, "Au2": {"isomer_shift_mm_per_s": null, "quadrupole_splitting_mm_per_s": 0.52, "Vzz_1e21_V_per_m2": 4.47, "asymmetry": 0.81, "Vzz_axis": "towards a neighbouring Ag"}, "Au3": {"isomer_shift_mm_per_s": null, "quadrupole_splitting_mm_per_s": -0.35, "Vzz_1e21_V_per_m2": -3.14, "asymmetry": 0.54, "Vzz_axis": "at 27° to its shortest bond (to Pd)"}, "Au4": {"isomer_shift_mm_per_s": null, "quadrupole_splitting_mm_per_s": -0.32, "Vzz_1e21_V_per_m2": -2.87, "asymmetry": 0.6, "Vzz_axis": "at 79° to its shortest bond (to Au)"}}}, "structure": {"cell": {"a": 4.954, "b": 5.632, "c": 8.595, "alpha": 104.9, "beta": 90.21, "gamma": 116.98}, "sites": [["Pd", "2i", 0.0393, 0.249, 0.4557], ["Ag", "2i", 0.4536, 0.7487, 0.0434], ["Au", "2i", 0.0394, 0.2465, 0.7858], ["Au", "2i", 0.0437, 0.2475, 0.1252], ["Au", "2i", 0.4525, 0.7436, 0.7062], ["Au", "2i", 0.4611, 0.751, 0.3796]], "relaxed_in": "r²SCAN", "starting_structure": "a calculated one from the Alexandria database"}, "ground_state": {"method": "r²SCAN", "program": "dft", "energy_above_hull_meV_per_atom": 17, "magnetic_order": "none"}, "notes_on_the_results": {"notes": ["The parameters are for atoms at rest. Velocities are for the γ ray of 77.3 keV. The splitting has the sign of eQVzz, for the ground level's tabulated quadrupole moment Q of +547 mb (Stone, IAEA, INDC(NDS)-0833, 2021). A site's number counts its element's sites in the structure's order.", "At Au1 the isomer shift comes out as −0.07 mm/s.", "At Au1, a coarser mesh of k-points changes the quadrupole splitting by 0.07 mm/s.", "At Au1 the asymmetry is so near 1 that the quadrupole splitting and Vzz have no sign.", "At Au2 the isomer shift comes out as −0.02 mm/s.", "At Au2, a coarser mesh of k-points changes the quadrupole splitting by 0.07 mm/s.", "At Au3 the isomer shift comes out as −0.09 mm/s.", "At Au3, a coarser mesh of k-points changes the quadrupole splitting by 0.04 mm/s.", "At Au4 the isomer shift comes out as −0.15 mm/s.", "At Au4, a coarser mesh of k-points changes the quadrupole splitting by 0.04 mm/s.", "By Löwdin's projections in the DFT code, Au2's d orbitals hold 9.78 electrons, and dxy + dx²−y² − (dxz + dyz)/2 − dz² is −0.01, with z along the axis of Vzz; Au3's d orbitals hold 9.77 electrons, and dxy + dx²−y² − (dxz + dyz)/2 − dz² is +0.01, with z along the axis of Vzz; Au4's d orbitals hold 9.77 electrons, and dxy + dx²−y² − (dxz + dyz)/2 − dz² is 0.00, with z along the axis of Vzz. These counts move charge from anions to cations, so they compare only between sites with like neighbours, and to about 0.03 electron. A positive imbalance makes Vzz more positive, but uneven p orbitals, which aren't counted, often outweigh it.", "The isomer shift is against a source in Pt, from the density at the nucleus by a straight line that is fitted to the measured shifts of 12 sites. It misses those by nearly a fifth of their range, so the shift isn't given as a value."]}, "run_times": {"this_property": ["r²SCAN single point with electric field gradients (12 atoms, 1,008 k-points): 2.3 min on 16 vCPUs (Intel Xeon).", "r²SCAN single point with electric field gradients on a coarser k-mesh as a check (12 atoms, 450 k-points): 34 s on 16 vCPUs (Intel Xeon).", "r²SCAN single point (12 atoms, 450 k-points): 34 s on 16 vCPUs (AMD EPYC).", "Together these used 55 vCPU-minutes."]}}